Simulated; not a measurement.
{"step": "CoCp2* → Co(Cp)* + (Cp)*", "covered_by": "I*, 6 in the cell, or 3.8 a nm²", "abbreviations": {"Cp": "cyclopentadienyl, C5H5"}, "face": "CoSi(100)", "about": "Part of a network of reactions for the thermal atomic layer deposition of CoSi on itself. The slab was cut from the crystal at rev-vdW-DF2's lattice (a = 4.419 Å), and is 7.5 Å thick, with its lowest 50% of atoms held and Co and Si outermost. In rev-vdW-DF2 it had the lowest surface energy, by only 1 to 3%, of 29 endings of 6 low-index faces that aren't polar, each in its smallest cell, at chemical potentials midway between those of the film's equilibria with its two neighbouring solids. In rev-vdW-DF2's tests of this slab with Cl, CO and an adatom, a finer k-mesh than the energies' moved an energy of adsorption by up to 0.008 eV (0.5%), a wider cell (where the site was the same) by 0.005 eV (0.3%), and more held layers by 0.01 eV (0.7%), where the percentages are of those energies' mean size. The clean slab has no moment in rev-vdW-DF2, but r²SCAN+rVV10 has a magnetic state that is 20 meV an atom lower, which isn't used.", "method": "Plane-wave PAW DFT in our DFT code. rev-vdW-DF2 made the structures and vibrations, from starts that learned potentials proposed, and r²SCAN+rVV10, optB88-vdW and RPBE are single points on those structures. optB88-vdW is close kin to rev-vdW-DF2, so their agreement shows little. RPBE has no dispersion, so it binds large fragments too weakly, to the slab and to each other. A star marks what is adsorbed. Energies are electronic, with no zero-point energy unless they say so. PET-MAD ran with D3 dispersion. The slab is Co64Si64, with its lowest 64 atoms held, in a cell of 1.56 nm² by 27.5 Å, with a dipole correction. Its k-mesh is 2×2 shifted for structures and 2×2 shifted for energies, which are extrapolated from a Gaussian smearing of 0.2 eV. Each energy had a search for lower electronic states. rev-vdW-DF2's also tested for a magnet, and the other methods have spin only where it found one. In a bond or a structure the slab's atoms are marked (s) and the layer's (l), and z is from the slab's highest atom under the layer alone. Atoms count as bonded within 1.22 times the sum of their covalent radii plus 0.1 Å, and hollows of different stacking aren't told apart. Wavenumbers are with the slab held still, so by the reduced mass the stretch of a bond to one of its atoms is too low, by up to about half where that atom is much the lighter. The layer is held still too, so the stretch of a heavy atom's bond to one of its light atoms can be several times too low. The layer's copies are spectators, and whatever the equation names is added to them. Every structure has that same count, which stay whole on the slab but are arranged anew, and its energy is taken against the layer alone, as its own search arranged it, which needn't be the lowest way. What is added can squeeze the spectators into the rest of a small cell, which can cost more than on a wide face at this coverage. Only a metal atom that is added, bare or in a complex, may bond to spectators, and not if one of its ligands is their like. Any other bond to one counts as another species, and so as another step. Whether such a layer would form, or last at a process's temperature, isn't tested here. Each reactant and product is at its lowest found, in a cell of its own with the whole layer. But CoCp2* was sought by landing the free molecule, so a lower form may lie behind a barrier. A path may pass through such a form, and the values still count from the given one.", "the_layer_alone_in_rev-vdW-DF2": {"copies_by_their_bonds": {"I to 1 Co and 1 Si": 6}}, "search": "The learned potential PET-MAD began 32 scans, tried tops in 80 further arrangements of the spectators, and refined the lowest. DFT tried 3 of its lowest paths, and a lower one may exist. Moves between sites, of the spectators too, are taken to be faster than the step.", "known_errors": ["Against 15 barriers of small molecules on Ru, Rh, Ir and NiAl, derived from measurements (three are those of functionals that match molecular beams, one of them RPBE), the mean absolute error was 0.41 eV (46% of the mean size) in rev-vdW-DF2, 0.50 (55%) in r²SCAN+rVV10, 0.35 (39%) in optB88-vdW and 0.16 (18%) in RPBE. On average rev-vdW-DF2 put the 7 from the gas 0.56 eV (77%) too low, the 5 splittings on the surface 0.29 eV (31%) too low and the 3 recombinations 0.28 eV (22%) too high. In rev-vdW-DF2, 29 differences between them of over 0.2 eV (0.87 on average) were 58% off, and 86% had the right sign. So rev-vdW-DF2 missed our pass mark (0.2 eV and 25%, with differences under 50% off and 85% right in sign). RPBE met it. Trends between faces are barely tested. No measured case had a halogen, a precursor or a large ligand, or was on Mo or a silicide.", "In all 26 whole reactions that were checked against tabulated enthalpies (of metal halides, carbonyls and RuO₄), all four methods put the way from the gaseous precursor to the film too far uphill, by a mean 1.6 to 1.9 eV a molecule (47% to 57% of the mean size). Their spread doesn't show this error, and how it's shared among the steps is unknown.", "That check is of clean faces. Among spectators only two values were checked, water's binding among O on Ru and CO's barrier to burning among O on Rh (with 0.44 of a layer, against the measured 0.5), and the mean absolute error was 0.18 eV (20% of the mean size) in rev-vdW-DF2, 0.33 (37%) in r²SCAN+rVV10, 0.18 (21%) in optB88-vdW and 0.27 (30%) in RPBE. These are too few for a pass.", "A lower arrangement may exist. A fragment that is no step's reactant has seldom had such a start.", "Of 161 random states and tops on covered faces, a search twice as long from another seed found one lower by over 0.1 eV for 29 (18%), by 1.12 eV at most, and only a higher one for 25. It found one for 1 of the 2 that had none.", "In 14 random cases with no spin in the narrower cells, VASP's r²SCAN+rVV10 gave the saddles' heights over their two ends within 0.008 eV of this program's on average (1.0% of their mean size), and 0.04 eV at worst."], "outcome": "The top is a saddle that was converged on DFT's forces, with a negative curvature along its mode. DFT relaxations from its two sides gave the structures before and after it. Those could stop at 0.05 eV/Å, so either may be a shelf and no true minimum. It's the highest point of a path of several stages, not all of which DFT followed. The reactants are still whole on both sides of this saddle, so it only changes how they're bound. A further search went on from there towards the products, and its top lies 0.07 eV lower in rev-vdW-DF2.", "top_above_the_reactants_eV": {"covered": {"rev-vdW-DF2": 1.58, "r²SCAN+rVV10": 1.73, "optB88-vdW": 1.56, "RPBE": 1.46, "range": "0.27 eV, 17% of their mean size (0.17 eV without RPBE)"}}, "top_above_the_free_molecule_eV": {"covered": {"rev-vdW-DF2": -0.65, "optB88-vdW": -0.77, "RPBE": 0.96, "range": "1.73 eV, 218% of their mean size (0.12 eV without RPBE)", "signs": "differ, but only by RPBE's"}}, "rates": {"about": "By transition-state theory, at kT/h over the highest in free energy of the top and the two sides, with no tunnelling, diffusion or count of equivalent paths. Where two fragments meet, a constant is per site, and is to be multiplied by both coverages. The adsorbate's atoms vibrate harmonically on a rigid slab, with imaginary modes and those under 50 cm⁻¹ raised to that, which understates the entropy of what is loosely bound. They leave out the layer's own vibrations and the entropy of its arrangements. The products apart have no energy here, so no rise to them is counted.", "°C": [200, 300, 400], "forward": {"rev-vdW-DF2_zero_point_change_to_the_top_eV": -0.11, "rev-vdW-DF2_prefactor_over_the_top_at_300_°C_per_s": "7.7e+12", "log10_rate_constant_per_s": {"rev-vdW-DF2": [-2.8, 0.0, 2.0], "r²SCAN+rVV10": [-4.4, -1.4, 0.8], "optB88-vdW": [-2.5, 0.2, 2.1], "RPBE": [-1.6, 1.0, 2.8], "range": [2.8, 2.4, 2.0], "range_without_RPBE": [1.9, 1.6, 1.3]}}, "from_the_gas": {"about": "Of an ideal gas that is trapped at every collision, and then either leaves or takes this step, on 15 sites a nm². It assumes a free way to where the path begins, which may be a ready hole in the layer, so the real chance may be orders of magnitude lower.", "collisions_per_site_and_s_at_10_Pa": [5900.0, 5300.0, 4900.0], "log10_chance_per_collision_if_the_way_in_is_free": {"rev-vdW-DF2": [0.0, -0.4, -0.9], "optB88-vdW": [0.0, -0.1, -0.3], "RPBE": [-16.3, -14.4, -13.0], "range": [16.3, 14.3, 12.7], "range_without_RPBE": [0.0, 0.3, 0.6]}}}, "in_rev-vdW-DF2": {"apart": {"CoCp2*": "C to 1 Co (×2)"}, "along_the_path": {"before": {"eV_against_the_top_on_the_structures_mesh": -1.55, "parting_Co1–C10_Å": 2.02, "bonded": "C to 1 Co (×2)"}, "top": {"eV_against_the_top_on_the_structures_mesh": 0.0, "parting_Co1–C10_Å": 2.05, "bonded": "C to 1 Co (×2); C to 1 Si"}, "after": {"eV_against_the_top_on_the_structures_mesh": -0.58, "parting_Co1–C10_Å": 2.03, "bonded": "C to 1 Co (×2); Co to a spectator's I"}}, "at_the_top": {"bonds_to_the_slab_Å": {"C2–Co(s)": [2.08], "C4–Co(s)": [2.1], "C6–Si(s)": [2.12]}, "own_bonds_Å": {"Co1–C2": 2.05, "C2–C4": 1.44, "C4–C6": 1.49, "C6–C8": 1.43, "Co1–C10": 2.05, "C2–C10": 1.47, "C8–C10": 1.41, "Co1–C12": 2.06, "Co1–C14": 2.06, "C12–C14": 1.42, "Co1–C16": 2.02, "C14–C16": 1.45, "Co1–C18": 2.06, "C16–C18": 1.43, "Co1–C20": 2.04, "C12–C20": 1.44, "C18–C20": 1.43}, "bader_charge_e": -0.08, "bader_charges_e": {"Co1": 0.68, "C2": -0.28, "C4": -0.14, "C6": -0.36, "C8": -0.03, "C10": -0.16, "C12": -0.1, "C14": -0.1, "C16": -0.1, "C18": -0.1, "C20": -0.11}, "work_function_eV": {"the_layer_alone": 5.19, "with_it": 4.63}, "moment_of_the_cell_μB": 0.98, "wavenumbers_cm-1": "91i 37 47 52 81 89 103 142 178 245 304 342 363 380 474 526 540 558 574 622 751 775 779 784 790 795 801 825 846 857 874 875 882 936 950 979 998 1000 1030 1034 1044 1057 1103 1199 1241 1263 1287 1310 1319 1356 1387 1392 1411 2844 3041 3067 3068 3085 3126 3130 3138 3144 3152", "to_the_nearest_spectators_Å": ["H11–I(l) 2.95", "H7–I(l) 3.14", "H3–I(l) 3.20"]}}, "notes": ["The clean face's top is no saddle.", "The two faces' tops are bound in unlike ways, so their difference includes a change of path."], "doubts": ["The barrier to getting through the layer from the gas has no estimate here, and may be what limits this step.", "Some of these results are doubtful; see the notes after them."], "notes_on_the_results": {"doubts": ["CoCp2* on the clean face has a moment, but r²SCAN+rVV10 would make the whole slab a magnet. So that method ran without spin, and its energy includes rev-vdW-DF2's change with spin, of -0.00 eV.", "The top has a moment, but r²SCAN+rVV10 would make the whole slab a magnet. So that method ran without spin, and its energy includes rev-vdW-DF2's change with spin, of -0.14 eV.", "The clean face's top has a moment, but r²SCAN+rVV10 would make the whole slab a magnet. So that method ran without spin, and its energy includes rev-vdW-DF2's change with spin, of -0.12 eV."]}, "run_times": ["a search for a fragment's layers with the learned potential PET-MAD (144 atoms): 2,284 s on 16 vCPUs (AMD EPYC).", "anneals by molecular dynamics, and relaxations with a learned potential, and not DFT (134 atoms): 41 s on one shared H100.", "relaxations with a learned potential, and not DFT (134 atoms): 2 s on one shared H100.", "rev-vdW-DF2 relaxation of a slab in our DFT code, 5 runs (134 atoms): 81 to 484 s each on 16 vCPUs (AMD EPYC, Intel Xeon).", "rev-vdW-DF2 single point on a slab in our DFT code, with a search for lower electronic states, 5 runs (134 to 155 atoms): 124 to 4,796 s each on 16 vCPUs (Intel Xeon).", "a search for a fragment's poses with the learned potential PET-MAD (149 atoms): 1,443 s on 16 vCPUs (AMD EPYC).", "a search for a step's saddles with the learned potential PET-MAD, 3 runs (149 to 155 atoms): 4,596 to 5,010 s each on 16 vCPUs (AMD EPYC).", "a search for a fragment's poses among spectators with the learned potential PET-MAD (155 atoms): 706 s on 16 vCPUs (AMD EPYC).", "rev-vdW-DF2 search for a saddle and its ends in our DFT code, with the learned potential PET-MAD choosing the steps, 2 runs (155 atoms): 12,704 to 20,481 s each on 16 vCPUs (Intel Xeon).", "r²SCAN+rVV10 single point on a slab in our DFT code, with a search for lower electronic states, 2 runs (134 to 155 atoms): 298 to 927 s each on 16 vCPUs (Intel Xeon).", "optB88-vdW single point on a slab in our DFT code, with a search for lower electronic states, 2 runs (134 to 155 atoms): 77 to 3,235 s each on 16 vCPUs (AMD EPYC, Intel Xeon).", "RPBE single point on a slab in our DFT code, with a search for lower electronic states, 2 runs (134 to 155 atoms): 64 to 1,109 s each on 16 vCPUs (AMD EPYC, Intel Xeon).", "rev-vdW-DF2 force constants of an adsorbate by finite differences in our DFT code, 4 runs (155 atoms): 2,116 to 5,359 s each on 16 vCPUs (Intel Xeon)."]}